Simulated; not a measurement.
{"material": "amorphous Si₆₆Mg₃₄ oxide", "nominal_atomic_percent": {"Mg": 12.78, "O": 62.41, "Si": 24.81}, "how_its_cells_were_made": "The learned potential PET-MAD-S 1.6 cooled 6 melts of about 101 atoms (starting temperature 3600 to 4200 K) at 79 to 91 K/ps, with its pressure corrected to DFT's, to 45% of their starting temperature, and then to 300 K in a few ps. VASP, in r²SCAN+rVV10 without spin, then relaxed each glass's atoms and volume at 0 K. Springs kept the hot anions from pairing. So fast a quench leaves more disorder than a real glass has, and the composition may really crystallise or unmix.", "cell": "Number 3 of 6. One cell's values scatter about the glass's.", "atoms_in_the_cell": {"Mg": 13, "O": 63, "Si": 25}, "structure": {"method": "A learned potential's quench, last relaxed in r²SCAN+rVV10 by our DFT code.", "cubic_cell_side_angstrom": 10.986, "positions_angstrom": {"Mg": [[3.89, 5.02, 7.89], [8.05, 2.72, 4.99], [0.95, 9.92, 2.44], [6.38, 9.69, 5.84], [5.58, 6.02, 10.7], [9.12, 3.19, 8.42], [0.32, 7.11, 1.65], [9.98, 7.31, 8.57], [8.74, 10.55, 3.95], [4.64, 1.96, 6.28], [8.34, 0.44, 9.61], [9.12, 8.19, 0.43], [6.91, 6.39, 7.9]], "O": [[3.38, 7.15, 0.82], [6.72, 10.55, 4.13], [8.81, 5.93, 7.67], [2.06, 5.25, 4.37], [8.59, 3.48, 2.73], [10.66, 2.22, 1.69], [2.64, 2.05, 10.31], [5.69, 9.02, 0.36], [1.63, 8.92, 7.28], [7.86, 2.37, 9.76], [10.94, 10.81, 6.79], [8.42, 10.15, 6.37], [6.11, 10.2, 8.98], [4.03, 3.96, 5.45], [10.49, 9.23, 9.09], [3.06, 1.54, 1.87], [4.14, 8.94, 7.89], [5.64, 5.35, 6.92], [9.83, 6.62, 10.4], [8.9, 3.74, 6.4], [6.58, 3.24, 0.89], [9.16, 7.35, 2.21], [4.38, 1.03, 4.12], [4.0, 9.3, 2.3], [5.63, 0.25, 1.84], [4.02, 4.38, 2.84], [6.51, 4.68, 9.62], [8.72, 6.01, 4.87], [9.21, 1.14, 5.11], [6.7, 2.04, 3.33], [10.03, 10.69, 2.49], [2.99, 6.58, 7.22], [1.23, 5.89, 10.98], [10.38, 4.83, 1.24], [10.93, 6.65, 3.76], [10.02, 0.29, 10.81], [1.29, 0.0, 0.71], [5.28, 0.03, 6.63], [5.93, 5.91, 1.59], [9.07, 1.22, 7.89], [1.74, 8.09, 2.58], [8.97, 8.55, 4.49], [6.29, 3.0, 5.8], [1.87, 0.0, 3.72], [10.87, 4.04, 3.7], [4.17, 6.93, 3.32], [10.47, 4.14, 9.53], [2.35, 2.63, 4.09], [8.07, 9.45, 10.35], [10.95, 5.33, 6.05], [8.25, 1.24, 1.39], [3.76, 5.56, 9.85], [2.31, 7.77, 9.48], [3.78, 10.76, 0.08], [10.04, 8.05, 6.82], [6.02, 5.23, 4.23], [1.23, 10.72, 9.25], [0.02, 8.89, 0.59], [6.45, 7.45, 9.49], [3.73, 3.02, 7.89], [5.24, 2.29, 9.92], [3.77, 0.56, 8.55], [7.22, 8.0, 6.51]], "Si": [[2.8, 7.97, 7.9], [2.67, 6.54, 10.48], [6.56, 3.2, 10.22], [8.71, 8.53, 6.18], [0.57, 9.9, 7.98], [4.76, 10.42, 8.04], [3.29, 7.83, 2.31], [5.8, 0.65, 3.39], [0.28, 10.14, 10.5], [5.12, 5.64, 2.9], [9.33, 7.1, 3.78], [3.1, 4.05, 4.12], [3.82, 2.07, 9.17], [9.84, 0.84, 1.37], [9.31, 5.28, 6.28], [10.18, 3.64, 2.31], [5.62, 4.47, 5.6], [6.57, 8.97, 9.98], [10.67, 5.24, 10.63], [9.47, 0.46, 6.56], [7.47, 2.54, 1.98], [2.64, 0.89, 0.45], [2.82, 1.21, 3.44], [0.49, 5.31, 4.53], [4.78, 10.07, 1.12]]}}, "density": {"method": "The volume that VASP's r²SCAN+rVV10 gave after the learned potential's quench.", "known_error": "It was 4% from the measured density (root mean square) in 45 oxide glasses and dense films.", "g_per_cm3": 2.54}, "thermal_conductivity": {"method": "Calculated by the harmonic theory of Allen and Feldman, in r²SCAN+rVV10 without spin, by our plane-wave PAW DFT code. That relaxed the cell's atoms again at its volume, to 0.003 eV/Å, and found its force constants by perturbation theory, at 500 eV and Γ. They were interpolated to 4×4×4 wavevectors, with the long-ranged forces of the Born charges. A mode's diffusivity sums its couplings to the others by the heat flux, and we gave that sum's delta function a Gaussian's standard deviation of 1.4 meV, which is four spacings of the lower half of the modes. The modes have Bose–Einstein statistics, and the structure is frozen at every temperature. Anharmonicity, the long free paths of sound waves, any electrons' heat and a film's interfaces are left out.", "known_error": "It usually reads low, and it failed its check on films. For about 55 bulk oxide glasses at room temperature, it gave a median 0.8 of the measured value, and 0.65 to 1.1 for eight in ten. About a quarter of those were measured as diffusivities, which we multiplied by our own heat capacities. For 19 oxide and nitride films the median was 0.8 too, but that range was 0.5 to 1.6, and it predicted the changes between one laboratory's films no better than assuming none. In–Zn and In–Ga–Zn oxides read 0.45 to 0.75, and no oxide of Hf or Zr could be checked. Other temperatures are nearly unchecked, and the cold values can be much lower still, as Si₃N₄'s was at 100 K.", "at_300_k_w_per_m_k": 0.977, "along_x_y_and_z_at_300_k_w_per_m_k": [0.914, 1.07, 0.943], "by_temperature_w_per_m_k": {"100 K": 0.494, "150 K": 0.687, "200 K": 0.818, "250 K": 0.91, "300 K": 0.977, "400 K": 1.07, "500 K": 1.12, "600 K": 1.15}}, "dielectric_response": {"method": "Perturbation theory in r²SCAN+rVV10 by our DFT code, on a shifted 2×2×2 mesh, with the ions' part from the harmonic modes at Γ. One soft mode can dominate that part in a cell.", "known_error": "These weren't themselves checked against measurements. In 356 oxide cells both constants were a median 2% above those of a method in VASP, whose static constant erred by about 25% against measured oxides. That one was 1.6 to 1.8 times too high for five of nine films with much La or Zr, and only 0.4 to 0.6 of the four highest measured constants, those of Nb₂O₅, SrTa₂O₆, LaLuO₃ and a bismuth borate.", "electronic_dielectric_constant": 2.38, "static_dielectric_constant": 6.1, "mean_born_charges_e": {"Mg": 2.03, "O": -1.64, "Si": 3.07}}, "run_times": ["r²SCAN+rVV10 relaxation, perturbation theory with a field and Allen–Feldman sums in our DFT code (101 atoms): 399 s on 16 vCPUs (AMD EPYC)."]}